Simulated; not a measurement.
{"formula": "Bi3InO7", "space_group": "C222_1", "property": "piezoelectric response", "method": {"name": "r²SCAN, from the Berry phases and stresses of strained cells, the Born charges and the vibrations at Γ, at 0 K", "program": "dft", "known_error": "In our tests of r²SCAN on three crystals like wurtzite, d₃₃ was 2 to 20% from the measured one, and a soft crystal's coefficients, or those whose electrons' and atoms' parts largely cancel, can be much further off."}, "notes": ["The values leave out spin–orbit coupling.", "The remaining notes are on the crystal's structure and ground state.", "The gap of an oxide of Zn, Cd, In or tetravalent Sn in r²SCAN is often half the real one."], "values": {"largest_longitudinal_e_C_per_m2": null, "largest_longitudinal_d_pC_per_N": null, "largest_shear_d_pC_per_N": null, "size_of_hydrostatic_d_pC_per_N": null, "largest_longitudinal_g_mV_m_per_N": null, "largest_thickness_coupling_k2_percent": null, "largest_shear_thickness_coupling_k2_percent": null, "largest_clamped_film_e31f_C_per_m2": null, "largest_harvesting_figure_GPa": null, "e_C_per_m2": null, "d_pC_per_N": null}, "structure": {"cell": {"a": 7.806, "b": 10.663, "c": 7.648}, "sites": [["Bi", "4a", 0.0421, 0, 0], ["Bi", "8c", 0.231, 0.2653, 0.765], ["In", "4a", 0.5083, 0, 0], ["O", "4b", 0, 0.1488, 0.25], ["O", "4b", 0, 0.5913, 0.25], ["O", "4b", 0, 0.8502, 0.25], ["O", "8c", 0.1988, 0.357, 0.04], ["O", "8c", 0.2182, 0.3849, 0.4471]], "relaxed_in": "r²SCAN", "starting_structure": "a calculated one from the Alexandria database"}, "ground_state": {"method": "r²SCAN", "program": "dft", "energy_above_hull_meV_per_atom": 87, "magnetic_order": "none"}, "notes_on_the_results": {"notes": ["No reliable coefficients were found. A vibration at Γ is imaginary, at 482i cm⁻¹, so in r²SCAN the crystal would distort, unless zero-point motion or heat holds it. The response to a strain is given only at a minimum. That vibration's kinetic energy is 100% O. Moving the atoms along the vibration at 482i cm⁻¹ would lower the space group to C2.", "The remaining notes are on the crystal's structure and ground state.", "The crystal lies 87 meV per atom above another structure of this formula, one from our own calculations in space group Ima2."]}, "run_times": {"this_property": ["r²SCAN DFPT Γ-point phonons, permittivity and Born charges with their ground state (22 atoms, 128 k-points, 686-point k-mesh for the density and further k-points of its own for the field's response): 14 min on 16 vCPUs (Intel Xeon)."]}}